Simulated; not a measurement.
{"formula": "SrPd3Si2", "space_group": "P6/mmm", "property": "relaxed structure and formation energy", "method": {"name": "r²SCAN", "program": "dft", "known_error": "On alloys and other crystals with few anions or none in our tests, it missed measured formation enthalpies by 0.05 eV per atom and volumes by 1.5% on average. Its competing phases and elements may have used any of our builds. Put on one zero, their energies agreed within 0.13 meV per atom in nine of ten, but about one magnetic run in fifty ended in another state."}, "notes": ["A learned potential took the relaxation's first steps, and DFT finished it. No distortion of lower symmetry was looked for, except any that an order of spins or orbitals brings, so the crystal may be unstable against one.", "The hull is built from a list of measured and predicted phases of these elements, in the same method. Most of those were relaxed by a learned potential and then loosely by DFT, which in a few left the potential's cell as it was.", "In our tests the cohesive energies of 22 transition metals missed by 0.4 eV per atom on average, and a compound carries its elements' errors in proportion.", "The states at the Fermi level are averaged over about 0.1 eV.", "The formation energy is relative to fcc Sr (ferromagnetic in r²SCAN, unlike the real metal; the moments lower that metal by about 8 meV per Sr atom), fcc Pd (ferromagnetic in r²SCAN, unlike the real metal; the moments lower that metal by about 10 meV per Pd atom) and diamond Si."], "structure": {"cell": {"a": 5.752, "c": 3.724}, "sites": [["Sr", "1a", 0, 0, 0], ["Pd", "3g", 0.5, 0, 0.5], ["Si", "2c", "1/3", "2/3", 0]], "relaxed_in": "r²SCAN", "before_relaxation": {"source": "a calculated one from the Alexandria database", "space_group": "P6/mmm", "cell": {"a": 5.764, "c": 3.782}, "sites": [["Sr", "1a", 0, 0, 0], ["Pd", "3g", 0.5, 0, 0.5], ["Si", "2c", "1/3", "2/3", 0]]}}, "values": {"formation_energy_eV_per_atom": -0.727, "energy_above_hull_meV_per_atom": 55, "cohesive_energy_eV_per_atom": 4.63, "band_gap_eV": 0.0, "states_at_fermi_level_per_eV_per_atom": 0.5, "unenhanced_sommerfeld_coefficient_mJ_per_K2_per_mol_of_atoms": 1.17, "density_g_per_cm3": 7.21, "volume_Å3_per_atom": 17.78, "magnetic_order": "none", "dimensions_of_bonding": 3, "is_polar": false, "nearest_neighbours_Å": {"Pd–Si": 2.49, "Sr–Si": 3.32}, "neighbours": {"Sr": "6 Si at 3.32 Å, 12 Pd at 3.43 Å and 2 Sr at 3.72 Å", "Pd": "4 Si at 2.49 Å, 4 Pd at 2.88 Å and 4 Sr at 3.43 Å", "Si": "6 Pd at 2.49 Å, 3 Sr at 3.32 Å and 3 Si at 3.32 Å"}, "lowest_mixture_of_other_formulas": [{"formula": "Sr2Pd5Si4", "space_group": "Cmce", "share_of_atoms": 0.733, "formation_energy_eV_per_atom": -0.78, "structure_is_by_analogy": true}, {"formula": "SrPd5Si2", "space_group": "Immm", "share_of_atoms": 0.267, "formation_energy_eV_per_atom": -0.738, "structure_is_from": "Alexandria"}], "energy_above_that_mixture_meV_per_atom": 42}, "notes_on_the_results": {"notes": ["The crystal lies 55 meV per atom above another structure of this formula, one built by analogy with a form of NaPd₃Si₂, in space group Imm2. That structure has a formation energy of −0.782 eV per atom and 17.5 Å³ per atom, and is listed with 12 atoms in its primitive cell. On its own mesh of k-points, that structure's gap is zero in r²SCAN.", "No lower state came from starting with parallel spins."]}, "run_times": {"relaxation_and_ground_state": ["The learned potential PET-MAD, first guess at the structure, which DFT may not use (6 atoms): 16 s on 4 vCPUs (AMD EPYC).", "r²SCAN single point, 5 runs (6 atoms): from 9 s (96 k-points, spin-polarised) to 18 s (360 k-points, spin-polarised, light settings) on 4 vCPUs (Intel Xeon), summing to 63 s.", "r²SCAN relaxation (6 atoms, 490 k-points, 5 steps): 21 s on 4 vCPUs (Intel Xeon).", "r²SCAN relaxation (6 atoms, 1,053 k-points, 4 steps): 10 s on 16 vCPUs (Intel Xeon).", "r²SCAN single point with band energies (6 atoms, 539 k-points, bands at 190 k-points): 12 s on 4 vCPUs (Intel Xeon).", "Together these used 10 vCPU-minutes."]}}